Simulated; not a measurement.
{"formula": "Ag6MnF12", "space_group": "R-3", "property": "surface energy and work function", "of": {"face": "(0 0 0 1)", "termination": "3 F, with 3 F at 0.40 Å and 3 Ag at 0.90 Å beneath it as cut"}, "method": {"name": "r²SCAN on a slab", "program": "dft", "known_error": "In our r²SCAN tests on four faces of Fe and Ni, work functions were 0.25 to 1.0 eV too low, and Fe's mean surface energy matched measurement; other magnets' are untested."}, "notes": ["The slab was started in the crystal's magnetic order, and no other was tried at the face.", "The surface stress is rough: in our test on one face of a metal, it went from 0.8 to 1.9 N/m with the mesh and the thickness.", "The moments are sizes, for each element's outermost atoms, however deep those lie. Each is within a sphere whose radius is about 0.4 of its atom's shortest bond, so a change in that bond at the face changes the value by that alone.", "The cut breaks 13.8 Ag–F (2.42 to 2.43 Å) bonds per nm², for the two new faces together.", "The slab's atoms weren't shaken in DFT, so any distortion that orders the orbitals at the face may have been missed. In our tests with a U on six faces whose ions have a choice of orbitals, shaking lowered two surface energies, by 12 and 23%.", "The slab is bare and stoichiometric. A learned potential (PET-OMat) chose its cut and starting positions, from which r²SCAN relaxed it. A reconstruction may have been missed, and no other thickness was tried.", "The remaining notes are on the crystal's structure and ground state.", "Without a U, r²SCAN can turn an insulating oxide or halide with moments into a metal.", "r²SCAN can give a metal moments that are too large, or that the real one lacks, and can choose the wrong order."], "caution": "Some of these results are doubtful; see the notes after them.", "structure": {"cell": {"a": 10.011, "c": 9.545}, "sites": [["Ag", "18f", 0.0435, 0.2477, 0.6528], ["Mn", "3a", 0, 0, 0], ["F", "18f", 0.0225, 0.2341, 0.3998], ["F", "18f", 0.0561, 0.1703, 0.8921]], "relaxed_in": "r²SCAN", "starting_structure": "a calculated one from the Alexandria database", "slab": {"atoms": 76, "thickness_A": 12.7, "surface_cell": {"a": 10.01, "b": 10.01, "gamma": 60.0}}}, "values": {"surface_energy_J_per_m2": 0.23, "work_function_eV": 6.41, "tensile_surface_stress_averaged_over_directions_N_per_m": 1.0, "outer_atoms_move_out_from_slab_middle_A": {"F": -0.12}, "moment_within_spheres_of_topmost_atoms_μB": {"Mn": 2.46}, "their_moment_within_spheres_in_the_crystal_μB": {"Mn": 2.51}}, "ground_state": {"method": "r²SCAN", "program": "dft", "energy_above_hull_meV_per_atom": 7, "magnetic_order": "ferromagnetic"}, "notes_on_the_results": {"notes": ["The atoms of so soft a crystal can stay where the learned potential left them, with forces under the limit, so the outer atoms' moves are unsure.", "In r²SCAN+U (U = 1.7 eV on Mn) the crystal is a metal. Here it's relaxed and cut without the U, which our slabs keep only for closed shells, or for magnets with a clear gap. The slab's d or f electrons may still have settled in other orbitals than the crystal's, which isn't checked directly.", "The remaining notes are on the crystal's structure and ground state.", "The ground state's Fermi level lies about 0.3 eV below a gap of about 1.1 eV, with 2 holes between them for every 19 atoms."]}, "run_times": {"this_property": ["The learned potential PET-OMat, first guess at the structure, which DFT may not use (19 atoms): 18 s on 4 vCPUs (AMD EPYC).", "The learned potential PET-OMat, screening and relaxations of candidate slabs, 4 runs: from 70 s (at most 96 atoms, 1 face) to 4.3 min (at most 96 atoms, 12 faces) on 16 vCPUs, summing to 11 min.", "r²SCAN relaxation in a fixed cell, 3 runs (spin-polarised, cell with vacuum): from 83 s (76 atoms, 16 k-points, 7 steps) to 4.9 min (57 atoms, 30 k-points, 9 steps) on 16 vCPUs, summing to 8.4 min.", "r²SCAN single point, 6 runs (spin-polarised): from 94 s (76 atoms, 36 k-points, cell with vacuum) to 4.3 min (38 atoms, 81 k-points, cell with vacuum) on 16 vCPUs, summing to 17 min.", "Together these used 9.6 vCPU-hours.", "These runs were for 3 cuts of its faces together."]}}